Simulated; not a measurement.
{"formula": "Cu2CdGeTe2Se2", "space_group": "C2", "property": "Seebeck coefficient against doping and temperature", "of": {"carriers": "holes"}, "method": {"name": "Boltzmann equation at a constant relaxation time, on r²SCAN's bands with spin–orbit coupling and without rVV10", "program": "The DFT code and BoltzTraP2 26.3.1", "known_error": "In our tests on six undoped semimetals at 300 K, it had the wrong sign in four, and missed the measured coefficients by 9 to 177 μV/K. In later tests with the DFT code on ScAs and WSi₂, whose bands overlap by over 1 eV, it had the right signs, and missed their small coefficients by up to 7 μV/K. In our tests on 18 doped crystals with gaps under 1 eV in r²SCAN, it missed 76 measured coefficients by 24 μV/K in the median, and nine in ten by under 100."}, "notes": ["BoltzTraP2 interpolated the bands from 334 k-points that symmetry leaves distinct, and misses further points near the edges by about 2 meV.", "The undoped values hang on the gap, and the coefficient above all on the assumption that electrons and holes have the same relaxation time.", "Each mass is that of one parabolic band with as many holes and the same conductivity or Seebeck coefficient. Those are of the holes alone, and count the undoped crystal's own among them.", "The values without an axis are for grains of all orientations side by side. In so low a symmetry the axes are the conductivity's principal ones, which are found anew at each doping and temperature.", "While one sign of carrier conducts, the coefficient depends on how the relaxation time changes with energy, and not on its length. The second set of values has scattering in proportion to the density of states, which in doped crystals missed measurements by more, nearly always falling short, and sometimes had the wrong sign.", "Doping only moves the Fermi level in the static crystal's bands, which is crude at 10²¹ per cm³. Phonon drag and polarons are left out, and whether the crystal can be so doped or so heated isn't calculated.", "The remaining notes are on the crystal's structure and ground state.", "The ground state's two gaps alone don't show whether spin–orbit coupling has inverted the bands.", "r²SCAN+rVV10 puts Cu's and Ag's filled d levels too high, so such a compound's gap is typically 0.6 to 1.1 eV too narrow, and can close."], "caution": "Some of these results are doubtful; see the notes after them.", "structure": {"cell": {"a": 12.835, "b": 5.953, "c": 5.943, "beta": 116.65}, "sites": [["Cu", "4c", 0.2498, 0, 0.2764], ["Cd", "2a", 0, 0.4912, 0], ["Ge", "2b", 0, 0.0285, 0.5], ["Te", "4c", 0.1401, 0.7749, 0.8708], ["Se", "4c", 0.1336, 0.2421, 0.3976]], "relaxed_in": "r²SCAN+rVV10", "starting_structure": "a calculated one from the Open Quantum Materials Database"}, "values": {"net_doping_per_cm3": [1e+18, 1e+19, 1e+20, 1e+21], "seebeck_coefficient_microvolt_per_K": {"300 K": [318, 239, 108, 48], "600 K": [-92, 210, 194, 93], "900 K": [-87, -2, 235, 129]}, "seebeck_coefficient_with_scattering_by_density_of_states_microvolt_per_K": {"300 K": [-223, 109, 48, 11], "600 K": [-133, -173, 50, 20], "900 K": [-87, -105, -69, 29]}, "seebeck_coefficient_by_axis_microvolt_per_K": {"best conducting": {"300 K": [336, 221, 98, 41], "600 K": [-54, 232, 178, 83], "900 K": [-129, 51, 224, 133]}, "second": {"300 K": [320, 252, 110, 50], "600 K": [-93, 216, 198, 97], "900 K": [-89, -2, 241, 119]}, "third": {"300 K": [268, 271, 122, 54], "600 K": [-135, 167, 214, 101], "900 K": [-40, -60, 245, 135]}}, "conductivity_over_relaxation_time_1e18_per_ohm_m_s": {"300 K": [0.066, 0.54, 4.4, 34], "600 K": [0.51, 0.59, 4.1, 33], "900 K": [1.8, 1.6, 3.9, 31]}, "conductivity_over_relaxation_time_by_axis_1e18_per_ohm_m_s": {"best conducting": {"300 K": [0.1, 0.83, 5.8, 36], "600 K": [0.56, 0.75, 5.2, 35], "900 K": [1.8, 1.7, 4.6, 33]}, "second": {"300 K": [0.06, 0.49, 4.5, 35], "600 K": [0.5, 0.58, 4.1, 34], "900 K": [1.8, 1.6, 4.0, 32]}, "third": {"300 K": [0.037, 0.29, 3.1, 30], "600 K": [0.48, 0.44, 3.0, 29], "900 K": [1.7, 1.6, 3.2, 28]}}, "undoped_seebeck_coefficient_microvolt_per_K": {"300 K": -188, "600 K": -130, "900 K": -95}, "undoped_seebeck_coefficient_with_scattering_by_density_of_states_microvolt_per_K": {"300 K": -239, "600 K": -121, "900 K": -85}, "undoped_seebeck_coefficient_by_axis_microvolt_per_K": {"best conducting": {"300 K": -162, "600 K": -111, "900 K": -138}, "second": {"300 K": -191, "600 K": -132, "900 K": -97}, "third": {"300 K": -216, "600 K": -150, "900 K": -46}}, "undoped_conductivity_over_relaxation_time_1e18_per_ohm_m_s": {"300 K": 0.06, "600 K": 0.56, "900 K": 1.8}, "undoped_conductivity_over_relaxation_time_by_axis_1e18_per_ohm_m_s": {"best conducting": {"300 K": 0.068, "600 K": 0.6, "900 K": 1.8}, "second": {"300 K": 0.058, "600 K": 0.55, "900 K": 1.8}, "third": {"300 K": 0.053, "600 K": 0.53, "900 K": 1.7}}, "undoped_carriers_of_each_sign_per_cm3": {"300 K": 1.3e+17, "600 K": 2.5e+18, "900 K": 1.2e+19}, "fermi_level_below_the_valence_band_top_eV": {"300 K": [-0.05, 0.01, 0.11, 0.33], "600 K": [-0.13, -0.06, 0.08, 0.32], "900 K": [-0.15, -0.12, 0.02, 0.29]}, "conductivity_mass_in_electron_masses": {"300 K": [0.49, 0.52, 0.63, 0.84], "600 K": [0.62, 0.63, 0.69, 0.86], "900 K": [0.73, 0.73, 0.76, 0.91]}, "seebeck_mass_in_electron_masses": {"300 K": [0.57, 0.63, 0.85, 1.6], "600 K": [0.85, 0.86, 0.99, 1.7], "900 K": [1.1, 1.1, 1.2, 1.6]}, "highest_power_factor_over_relaxation_time_1e10_W_per_m_K2_s": {"300 K": 7.9, "600 K": 28, "900 K": 51}, "doping_at_that_power_factor_per_cm3": {"300 K": 1e+21, "600 K": 1e+21, "900 K": 1e+21}, "seebeck_coefficient_at_that_power_factor_microvolt_per_K": {"300 K": 48, "600 K": 93, "900 K": 129}, "with_a_coefficient_of_at_least_100_microvolt_per_K": {"highest_power_factor_over_relaxation_time_1e10_W_per_m_K2_s": {"300 K": 5.2, "600 K": 27}, "doping_at_that_power_factor_per_cm3": {"300 K": 1e+20, "600 K": 8e+20}, "seebeck_coefficient_at_that_power_factor_microvolt_per_K": {"300 K": 101, "600 K": 100}}, "gap_of_these_bands_eV": 0.13}, "ground_state": {"method": "r²SCAN+rVV10", "program": "dft", "energy_above_hull_meV_per_atom": 21, "magnetic_order": "none"}, "notes_on_the_results": {"notes": ["The undoped crystal's own electrons and holes change the coefficient by 10 μV/K or more up to 10¹⁸ per cm³ at 300 K, up to 10¹⁹ at 600 K and up to 10²⁰ at 900 K, and the second set's often at heavier doping and lower temperature too. Those values, of which some even have their sign reversed, hang on the gap, and on giving electrons and holes the same relaxation time. r²SCAN usually makes a gap too narrow. HSE06 gives these bands a gap of 0.69 eV.", "The bands have a gap of 0.13 eV, against a gap of 0.20 eV without spin–orbit coupling. A narrow gap or an overlap can change much with the method, and these results with it.", "Within 0.3 eV of their top, the valence bands have maxima at Γ (one valley).", "The highest power factor is sought among the dopings of 10¹⁷ to 10²¹ per cm³ that give the coefficient the carriers' own sign, and leave the Fermi level within 0.5 eV of the gap. At 300, 600 and 900 K it is still rising at one of those limits. At 300 and 600 K its coefficient is under 100 μV/K in size, so the carriers' own conduction of heat would leave a poor thermoelectric."]}, "run_times": {"this_property": ["r²SCAN single point, 2 runs (8 atoms): 12 s (48 k-points) and 20 s (200 k-points) on 4 vCPUs (AMD EPYC).", "r²SCAN single point with band energies (8 atoms, 135 k-points, bands at 179 k-points): 12 s on 16 vCPUs (Intel Xeon).", "r²SCAN single point with band energies (8 atoms, 135 k-points, bands at 5 k-points): 14 s on 4 vCPUs (AMD EPYC).", "r²SCAN+SOC single point with band energies, 4 runs (8 atoms, 96 k-points): from 35 s (bands at 40 k-points) to 72 s (bands at 128 k-points) on 16 vCPUs (AMD EPYC), summing to 3.7 min.", "BoltzTraP2, band interpolation and Boltzmann transport (8 atoms, 10 bands, 334 irreducible k-points): 17 s on 4 vCPUs (AMD EPYC).", "BoltzTraP2, band interpolation and search for valleys (8 atoms, 10 bands, 334 irreducible k-points): 15 s on 4 vCPUs (AMD EPYC).", "Together these used 68 vCPU-minutes."]}}